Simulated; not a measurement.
{"formula": "Cr2P", "space_group": "P-62m", "property": "electric field gradients and quadrupole couplings", "method": {"name": "r²SCAN", "program": "dft", "known_error": "In our tests on 74 crystals, none a known magnet or with a U, 83 quadrupole couplings lay typically 10% from the measured ones, but small ones can be far off, and in four salts with nearly degenerate d orbitals Fe's Mössbauer splittings were mostly 1.6 to 3 times too large."}, "notes": ["The gradients are for atoms at rest. Vzz is the tensor's principal value of largest size. A coupling is the size of eQVzz/h, for the isotope's tabulated quadrupole moment Q (Stone, IAEA, INDC(NDS)-0833, 2021). A site's number counts its element's sites in the structure's order.", "The gradients are those of the magnetic state, whose order, uneven filling of the orbitals or slight distortion can give a site a gradient or an asymmetry that the structure's symmetry forbids. Where it makes a site's atoms differ, the largest is given. An NQR line leaves out the hyperfine field of that order, which would split it.", "The remaining notes are on the crystal's structure and ground state.", "r²SCAN can give a metal moments that are too large, or that the real one lacks, and can choose the wrong order.", "r²SCAN's large moments on Cr made several metals' volumes over 5% too large in our tests."], "caution": "Some of these results are doubtful; see the notes after them.", "structure": {"cell": {"a": 6.233, "c": 3.529}, "sites": [["Cr", "3f", 0.3976, 0, 0], ["Cr", "3g", 0.7491, 0, 0.5], ["P", "1a", 0, 0, 0], ["P", "2d", "1/3", "2/3", 0.5]], "relaxed_in": "r²SCAN", "starting_structure": "a measured one from the Crystallography Open Database"}, "values": {"sites": {"Cr1": {"Vzz_1e21_V_per_m2": 2.32, "asymmetry": 0.84, "Vzz_axis": "at right angles to c", "isotope": "53Cr", "quadrupole_coupling_size_MHz": 8.42, "highest_NQR_line_MHz": 4.68}, "Cr2": {"Vzz_1e21_V_per_m2": 2.29, "asymmetry": 0.44, "Vzz_axis": "along c", "isotope": "53Cr", "quadrupole_coupling_size_MHz": 8.3, "highest_NQR_line_MHz": 4.28}, "P1": {"Vzz_1e21_V_per_m2": -2.65, "asymmetry": 0.0}, "P2": {"Vzz_1e21_V_per_m2": 1.05, "asymmetry": 0.0}}}, "ground_state": {"method": "r²SCAN", "program": "dft", "energy_above_hull_meV_per_atom": 0, "magnetic_order": "ferrimagnetic"}, "notes_on_the_results": {"notes": ["By Löwdin's projections, Cr1's d orbitals hold 5.05 electrons, and dxy + dx²−y² − (dxz + dyz)/2 − dz² is +0.06, with z along the axis of Vzz; Cr2's d orbitals hold 5.25 electrons, and dxy + dx²−y² − (dxz + dyz)/2 − dz² is +0.03, with z along the axis of Vzz. These counts move charge from anions to cations, so they compare only between sites with like neighbours, and to about 0.03 electron. A positive imbalance makes Vzz more positive, but uneven p orbitals, which aren't counted, often outweigh it.", "At P1 and P2, a coarser mesh of k-points may change the gradient by up to a quarter, or by 0.04 × 10²¹ V/m² where it is small.", "Where the asymmetry is near 1, Vzz's sign and axis say little.", "The remaining notes are on the crystal's structure and ground state.", "The crystal's relaxation moved far from the starting structure.", "Its volume ends 9% larger than in the measured structure from which it began, which is beyond the usual error.", "The crystal's relaxation began in space group Imm2 with 18 atoms in the primitive cell, and ended within 0.03 Å of the higher symmetry of space group P-62m."]}, "run_times": {"this_property": ["r²SCAN single point with electric field gradients, 2 runs (18 atoms, spin-polarised): 66 s (384 k-points) and 2.1 min (800 k-points) on 16 vCPUs (AMD EPYC).", "r²SCAN single point (18 atoms, 384 k-points, spin-polarised): 81 s on 16 vCPUs (AMD EPYC).", "Together these used 72 vCPU-minutes."]}}